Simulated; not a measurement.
{"title": "Si₂H₆(g) → SiH₃* + SiH₃*, at whichever two nearby dimer atoms give the lowest path (bare Ge and bare Ge) on Si(001)-2×1, with its top layer of Ge", "sort": "dissociative adsorption", "process": "epitaxy on Si from the vapour, or its doping, pretreatment or contamination", "equation": "Si₂H₆(g) → SiH₃* + SiH₃*", "surface": "Si(001)-2×1, with its top layer of Ge: rows of dimers, eight to a cell. It is clean. The site is whichever two nearby dimer atoms give the lowest path (Ge and Ge), which are bare. In the equation, * marks a group on the surface.", "molecules": ["disilane"], "series": [{"series": "dissociative adsorption, as the top layers change (reaction: Si₂H₆(g) → SiH₃* + SiH₃*; crystal: Si; face: (001)-2×1; cover of the other sites: none; site: whichever two nearby dimer atoms give the lowest path)", "what_changes": "the top layers", "here": "with its top layer of Ge, at whichever two nearby dimer atoms give the lowest path (bare Ge and bare Ge)"}, {"series": "dissociative adsorption, as the reaction changes (crystal: Si; face: (001)-2×1; cover of the other sites: none; top layers: with its top layer of Ge; at whichever two nearby dimer atoms give the lowest path (bare Ge and bare Ge))", "what_changes": "the reaction", "here": "Si₂H₆(g) → SiH₃* + SiH₃*"}], "method": {"slab": "The slab has 7 atomic layers, and was built at the bulk's r²SCAN+rVV10 lattice constants. Its lowest two layers are held, as is the underside's ending of H. The top's reconstruction and cover were chosen, and weren't tested against others. For this record DFT relaxed all but the 64 held atoms of the slab's 144 (Ge₁₆Si₉₆H₃₂), in a periodic cell of 15.37 by 15.37 Å at 90° (2.36 nm²) that is 27.5 Å high.", "dft": "Plane-wave PAW DFT in our DFT code, with a cutoff of 510 eV (around which the plane waves fade out), the single k-point (0.25, 0.25), Gaussian smearing of 0.02 eV and a dipole correction. Each gas is one molecule in a box, at the same cutoff. Structures were converged on r²SCAN+rVV10's own forces, to 0.03 eV/Å unless a doubt says otherwise, by our optimiser, in which a learned potential only chooses the next point. Each energy is then a single point with a search for lower electronic states, magnetic ones included. The values in HSE06-D3(BJ), rev-vdW-DF2 and RPBE are such single points on r²SCAN+rVV10's structures, and not those methods' own minima or saddles. RPBE has no dispersion term, so can put a state that dispersion binds, as it does a large adsorbed molecule, far too high.", "search": "Paths were searched with the potential PET-MAD (PET-MAD-S 1.6, learned from r²SCAN without spin), with D3(BJ) added. From 10 choices of reacting atoms it relaxed 112 poses with the bonds half made, tried to climb from 20 of them to saddles, and drove the bonds from 10 other starts, and found 3 paths, repeats included. The choices were of these sorts: the two halves go to the two atoms of one dimer; the two halves go to neighbouring atoms of two dimers in one row; the two halves go to facing atoms of two dimer rows; the two halves go to opposite ends of two neighbouring dimers. 3 of the lowest paths were then tried in DFT. The record gives one that runs downhill from the gas if there is one, and otherwise the lowest, preferring those without side reactions. Each saddle has a negative curvature in DFT, and was followed down on both sides. A lower path, or another reaction altogether, may exist. Any barrier between the gas and the path's start wasn't searched for in DFT.", "zero_point_terms": "They are harmonic, from the vibrations of 15 atoms at and around the reacting bonds, with all the others held. Each is for r²SCAN+rVV10's own states, and needn't suit a method whose value is between others.", "warnings": "The optimiser's points go through the program's interface for dynamics, which can warn of a trajectory's energy whenever the search jumps to an unrelated structure. A real change of electronic state at a given structure shows against its single point, and is then listed as a doubt."}, "known_errors": ["This sort of step missed our check against measurements. Against 3 measured activation energies of hydrides' and HCl's sticking on Si(001) and Ge(001), with zero-point terms added and the lowest of our mechanisms for each, r²SCAN+rVV10 was off by 0.33 eV on average (98% of their mean size), and too low in each. On the same structures the error was 0.26 eV (77%) in HSE06-D3(BJ), 0.21 eV (62%) in rev-vdW-DF2, 0.19 eV (57%) in RPBE. An apparent activation energy of sticking is only a rough measure of the saddle's energy from the gas.", "In 94 random steps of this kind, a second search with two to four times the tries found a path more than 0.1 eV lower, or one with no barrier, in 6, where barriers averaged 1.0 eV. Six slower ones hadn't ended, and neither search can find a mechanism that wasn't among its routes.", "On our structures, mostly of non-metals, VASP's single points repeated 133 of r²SCAN+rVV10's barriers to 0.008 eV on average (1% of their mean size), and 159 reaction energies to 0.012 eV (1%). A finer k-mesh moved such values by under 0.01 eV on average (under 1%), and by 0.17 eV at most.", "Energies are electronic ones, extrapolated to no smearing, with no zero-point, thermal or entropy terms and no spin–orbit coupling. They hold for this slab and coverage, and the slab's size wasn't varied for this case."], "doubts": ["Some of these results are doubtful; see the notes after them."], "reacting_bonds": {"site_and_mechanism": "the two halves go to neighbouring atoms of two dimers in one row", "bonds_to_form": ["Si145–Ge11", "Si146–Ge15"], "bonds_to_break": ["Si145–Si146"]}, "outcome": "One saddle was found on the path.", "values": [{"quantity": "barrier", "definition": "The energy of the saddle less that of the path's start.", "eV": {"r²SCAN+rVV10": 0.88, "HSE06-D3(BJ)": 0.94, "rev-vdW-DF2": 0.97, "RPBE": 0.89}, "agreement": "The slab's 3 methods with dispersion span 0.09 eV, or 10% of r²SCAN+rVV10's value.", "zero_point_term_to_add_eV": {"r²SCAN+rVV10": -0.03}}, {"quantity": "saddle's energy from the gas", "definition": "The energy of the saddle less that of the reactants apart. It's negative where the saddle lies below the gas's level.", "eV": {"r²SCAN+rVV10": 0.32, "HSE06-D3(BJ)": 0.19, "rev-vdW-DF2": 0.46, "RPBE": 1.09}, "agreement": "The slab's 3 methods with dispersion agree on the sign, and span 0.27 eV, or 84% of r²SCAN+rVV10's value. RPBE, without dispersion, has the same sign as r²SCAN+rVV10.", "zero_point_term_to_add_eV": {"r²SCAN+rVV10": -0.02}}, {"quantity": "reverse barrier", "definition": "The energy of the saddle less that of the path's end.", "eV": {"r²SCAN+rVV10": 2.09, "HSE06-D3(BJ)": 2.11, "rev-vdW-DF2": 1.96, "RPBE": 1.92}, "agreement": "The slab's 3 methods with dispersion span 0.15 eV, or 7% of r²SCAN+rVV10's value.", "zero_point_term_to_add_eV": {"r²SCAN+rVV10": -0.06}}, {"quantity": "largest rise", "definition": "Each method's own largest rise from one state to a later one, between the reactants and the products, among the states that it calculated. In r²SCAN+rVV10 it's from the path's start to the saddle.", "eV": {"r²SCAN+rVV10": 0.88, "HSE06-D3(BJ)": 0.94, "rev-vdW-DF2": 0.97, "RPBE": 1.09}, "agreement": "The slab's 3 methods with dispersion span 0.09 eV, or 10% of r²SCAN+rVV10's value.", "zero_point_term_to_add_eV": {"r²SCAN+rVV10": -0.03}}, {"quantity": "adsorption energy", "definition": "The energy of the path's start less that of the reactants apart. It's negative where the gas binds, before it reacts. Only places near the reacting sites were searched.", "eV": {"r²SCAN+rVV10": -0.57, "HSE06-D3(BJ)": -0.75, "rev-vdW-DF2": -0.51, "RPBE": 0.2}, "agreement": "The slab's 3 methods with dispersion agree on the sign, and span 0.24 eV, or 42% of r²SCAN+rVV10's value. RPBE, without dispersion, has the opposite sign to r²SCAN+rVV10.", "zero_point_term_to_add_eV": {"r²SCAN+rVV10": 0.02}}, {"quantity": "reaction energy", "definition": "The energy of the path's end less that of the reactants apart. It's negative where the step releases energy. The product is the minimum in which this path ends, and may not be the lowest.", "eV": {"r²SCAN+rVV10": -1.77, "HSE06-D3(BJ)": -1.92, "rev-vdW-DF2": -1.5, "RPBE": -0.83}, "agreement": "The slab's 3 methods with dispersion agree on the sign, and span 0.42 eV, or 24% of r²SCAN+rVV10's value. RPBE, without dispersion, has the same sign as r²SCAN+rVV10.", "zero_point_term_to_add_eV": {"r²SCAN+rVV10": 0.05}}, {"quantity": "reaction energy to the lowest product found", "definition": "The same equation's energy, to the lowest product of a separate search over sites and conformers, which a learned potential proposed and DFT relaxed. No path to that product was calculated. This case's series take this value. Its route or site, before it relaxed: the two halves go to the two atoms of one dimer. In it Ge11 is bonded to Si146, Si27, Si23 and Ge12; Ge12 is bonded to Si145, Si24, Si28 and Ge11; Si145 is bonded to H151, H152, H150 and Ge12; Si146 is bonded to H147, H148, H149 and Ge11.", "eV": {"r²SCAN+rVV10": -2.01, "HSE06-D3(BJ)": -2.18, "rev-vdW-DF2": -1.72, "RPBE": -1.09}, "agreement": "The slab's 3 methods with dispersion agree on the sign, and span 0.46 eV, or 23% of r²SCAN+rVV10's value. RPBE, without dispersion, has the same sign as r²SCAN+rVV10."}], "rate_constants": {"about": "log₁₀ of rates in s⁻¹ over one saddle at one site, by harmonic transition-state theory. Each takes its method's energies, and r²SCAN+rVV10's quantum vibrations of the atoms that the zero-point terms cover, with those under 50 cm⁻¹ raised to that. The spread is that of the methods with dispersion. It isn't the whole error, since tunnelling, other paths, anharmonic motion and the other atoms' entropy are left out. None is given where a barrier is too low for the theory, or from a molecule that the method binds by under 3kT. They haven't been checked against measurements, and aren't rates of growth or etching.", "tables": [{"of": "From the gas over the saddle. It's for a free site and an ideal gas at 1 Torr, and holds while adsorbed molecules mostly desorb again. None is given where they would mostly fill the site.", "rates": [{"celsius": 400, "log10_per_second": {"r²SCAN+rVV10": -1.3, "HSE06-D3(BJ)": -0.4, "rev-vdW-DF2": -2.3, "RPBE": -7.1}, "spread_in_decades": 1.9}, {"celsius": 600, "log10_per_second": {"r²SCAN+rVV10": -0.6, "HSE06-D3(BJ)": 0.1, "rev-vdW-DF2": -1.4, "RPBE": -5.1}, "spread_in_decades": 1.5}, {"celsius": 800, "log10_per_second": {"r²SCAN+rVV10": -0.2, "HSE06-D3(BJ)": 0.4, "rev-vdW-DF2": -0.8, "RPBE": -3.8}, "spread_in_decades": 1.2}, {"celsius": 1000, "log10_per_second": {"r²SCAN+rVV10": 0.2, "HSE06-D3(BJ)": 0.7, "rev-vdW-DF2": -0.4, "RPBE": -2.9}, "spread_in_decades": 1.1}]}, {"of": "From the path's start over the saddle. The molecule can desorb instead, so this doesn't rank gases by how readily they react.", "rates": [{"celsius": 400, "log10_per_second": {"r²SCAN+rVV10": 5.4, "HSE06-D3(BJ)": 5.0, "rev-vdW-DF2": 4.7, "RPBE": null}, "spread_in_decades": 0.7}, {"celsius": 600, "log10_per_second": {"r²SCAN+rVV10": 6.8, "HSE06-D3(BJ)": 6.5, "rev-vdW-DF2": 6.3, "RPBE": null}, "spread_in_decades": 0.5}, {"celsius": 800, "log10_per_second": {"r²SCAN+rVV10": 7.7, "HSE06-D3(BJ)": 7.5, "rev-vdW-DF2": 7.3, "RPBE": null}, "spread_in_decades": 0.4}, {"celsius": 1000, "log10_per_second": {"r²SCAN+rVV10": 8.4, "HSE06-D3(BJ)": 8.2, "rev-vdW-DF2": 8.0, "RPBE": null}, "spread_in_decades": 0.4}]}, {"of": "Backwards from the path's end over the saddle.", "rates": [{"celsius": 400, "log10_per_second": {"r²SCAN+rVV10": -3.3, "HSE06-D3(BJ)": -3.5, "rev-vdW-DF2": -2.4, "RPBE": -2.1}, "spread_in_decades": 1.1}, {"celsius": 600, "log10_per_second": {"r²SCAN+rVV10": 0.1, "HSE06-D3(BJ)": 0.0, "rev-vdW-DF2": 0.9, "RPBE": 1.1}, "spread_in_decades": 0.9}, {"celsius": 800, "log10_per_second": {"r²SCAN+rVV10": 2.3, "HSE06-D3(BJ)": 2.2, "rev-vdW-DF2": 2.9, "RPBE": 3.1}, "spread_in_decades": 0.7}, {"celsius": 1000, "log10_per_second": {"r²SCAN+rVV10": 3.8, "HSE06-D3(BJ)": 3.7, "rev-vdW-DF2": 4.3, "RPBE": 4.5}, "spread_in_decades": 0.6}]}]}, "states": {"about": "All of these are r²SCAN+rVV10's, unless a key names another method. An atom's number is its place in the cell, and a bonded neighbour is any atom within about 1.3 times the sum of the covalent radii, which at a saddle can be a mere contact. Energies count from the surface before the step, with any arriving gas far away. An imaginary wavenumber is from DFT's curvature along a direction that the optimiser's model gave, so its size is a lower limit. Stiff vibrations are the harmonic ones above 1300 cm⁻¹, of the atoms around the reacting bonds alone. Bader's charges are left out where their basins were doubtful, and on a slab with covalent bonds between like atoms, where their signs can mislead. Löwdin's are on another scale, and are too positive by the electrons that their orbitals miss, as their mean shows. A slab's gap and edges are those of the whole thin slab at its k-points, surface states and underside included, so they aren't the material's own. Those points omit Γ, so they can overstate even the slab's gap, and serve only to compare states. Where a molecule has no bound empty level, its LUMO is a state of its box. The dipole is the whole cell's, and is positive where its positive end is on top.", "in_order": [{"state": "the surface before the step", "is": "a minimum", "bonded_neighbours_Å": {"Ge11": "Si23 2.37, Si27 2.37, Ge12 2.52", "Ge15": "Si31 2.45, Si27 2.45, Ge16 2.51"}, "loewdin_charges_e": {"Ge11": 0.19, "Ge15": -0.15, "mean of all atoms": 0.04}, "gap_eV": {"r²SCAN+rVV10": 0.88, "HSE06-D3(BJ)": 1.3}, "band_edges_from_the_vacuum_eV": {"r²SCAN+rVV10": {"highest_filled": -5.35, "lowest_empty": -4.47}, "HSE06-D3(BJ)": {"highest_filled": -5.51, "lowest_empty": -4.21}}, "dipole_e_Å": -0.07}, {"state": "the arriving gas", "is": "a molecule of Si₂H₆", "lengths_Å": {"Si145–Si146": 2.34}, "stiff_vibrations_per_cm": [2209, 2214, 2215, 2216, 2224, 2225], "bonded_neighbours_Å": {"Si145": "H150 1.48, H151 1.48, H152 1.48, Si146 2.34", "Si146": "H149 1.48, H148 1.48, H147 1.48, Si145 2.34"}, "loewdin_charges_e": {"Si145": 0.4, "Si146": 0.4, "mean of all atoms": 0.05}, "homo_lumo_gap_eV": {"r²SCAN+rVV10": 7.19, "HSE06-D3(BJ)": 7.45}}, {"state": "the path's start", "is": "a minimum", "energy_eV": -0.57, "lengths_Å": {"Si145–Ge11": 3.28, "Si146–Ge15": 4.1, "Si145–Si146": 2.34}, "stiff_vibrations_per_cm": [1899, 2203, 2214, 2221, 2223, 2240], "bonded_neighbours_Å": {"Ge11": "H152 1.94, Si23 2.38, Si27 2.38, Ge12 2.55", "Ge15": "Si27 2.45, Si31 2.45, Ge16 2.51", "Si145": "H151 1.48, H150 1.48, H152 1.54, Si146 2.34", "Si146": "H149 1.48, H147 1.48, H148 1.48, Si145 2.34"}, "loewdin_charges_e": {"Ge11": 0.16, "Ge15": -0.18, "Si145": 0.47, "Si146": 0.4, "mean of all atoms": 0.04}, "gap_eV": {"r²SCAN+rVV10": 0.9, "HSE06-D3(BJ)": 1.31}, "dipole_e_Å": 0.2, "other_bonds_since_the_reactants": "Ge11–H152 formed"}, {"state": "the saddle", "is": "a saddle", "energy_eV": 0.32, "lengths_Å": {"Si145–Ge11": 2.72, "Si146–Ge15": 2.52, "Si145–Si146": 2.46}, "angles_deg": {"Si146–Si145–Ge11": 117, "Si145–Si146–Ge15": 90}, "imaginary_wavenumber_per_cm": 119, "stiff_vibrations_per_cm": [1439, 1873, 2075, 2160, 2195, 2207], "bonded_neighbours_Å": {"Ge11": "H152 1.69, Si27 2.41, Si23 2.41, Si145 2.72, Ge12 2.57", "Ge15": "Si27 2.39, Si31 2.40, Si146 2.52, Ge16 2.48", "Si145": "H150 1.49, H151 1.49, H152 1.71, Si146 2.46, Ge11 2.72", "Si146": "H147 1.48, H148 1.50, H149 1.54, Si145 2.46, Ge15 2.52"}, "loewdin_charges_e": {"Ge11": 0.09, "Ge15": -0.1, "Si145": 0.31, "Si146": 0.41, "mean of all atoms": 0.04}, "gap_eV": {"r²SCAN+rVV10": 0.72, "HSE06-D3(BJ)": 1.11}, "dipole_e_Å": -0.15, "other_bonds_since_the_reactants": "Ge11–H152 formed"}, {"state": "the path's end", "is": "a minimum", "energy_eV": -1.77, "lengths_Å": {"Si145–Ge11": 2.39, "Si146–Ge15": 2.37, "Si145–Si146": 4.17}, "stiff_vibrations_per_cm": [2188, 2200, 2205, 2211, 2216, 2229], "bonded_neighbours_Å": {"Ge11": "Si27 2.38, Si145 2.39, Si23 2.39, Ge12 2.58", "Ge15": "Si146 2.37, Si31 2.39, Si27 2.39, Ge16 2.49", "Si145": "H152 1.49, H150 1.49, H151 1.49, Ge11 2.39", "Si146": "H147 1.48, H149 1.48, H148 1.49, Ge15 2.37"}, "loewdin_charges_e": {"Ge11": -0.1, "Ge15": -0.07, "Si145": 0.42, "Si146": 0.45, "mean of all atoms": 0.04}, "gap_eV": {"r²SCAN+rVV10": 0.81, "HSE06-D3(BJ)": 1.14}, "dipole_e_Å": 0.0}]}, "structures": {"about": "Positions in Å of the reacting groups and the atoms that hold them, with the vacuum along +z. The slab is periodic in its plane, so two bonded atoms may be printed a cell apart. The minima and saddles are r²SCAN+rVV10's.", "the path's start": "Ge11 8.58 7.69 14.70; Ge12 11.02 7.69 15.42; Ge15 8.22 11.52 15.40; Ge16 10.60 11.53 14.59; Si23 7.78 5.64 13.78; Si27 7.77 9.73 13.78; Si31 7.76 13.32 13.80; Si145 6.70 7.51 17.38; Si146 5.54 9.50 17.76; H147 6.41 10.38 18.59; H148 5.21 10.19 16.49; H149 4.30 9.19 18.51; H150 7.30 6.94 18.61; H151 5.96 6.45 16.65; H152 7.93 7.85 16.51", "the saddle": "Ge11 8.51 7.67 14.91; Ge12 11.01 7.66 15.46; Ge15 8.30 11.53 15.11; Ge16 10.72 11.51 14.54; Si23 7.79 5.67 13.77; Si27 7.75 9.64 13.75; Si31 7.73 13.42 13.76; Si145 7.56 8.78 17.21; Si146 8.04 11.16 17.60; H147 9.45 11.19 18.06; H148 7.44 12.53 17.78; H149 7.25 10.48 18.73; H150 8.05 8.07 18.42; H151 6.07 8.70 17.16; H152 7.65 7.32 16.33", "the path's end": "Ge11 8.38 7.65 15.07; Ge12 10.94 7.66 15.43; Ge15 8.31 11.51 15.00; Ge16 10.77 11.51 14.57; Si23 7.80 5.71 13.79; Si27 7.76 9.55 13.77; Si31 7.74 13.44 13.71; Si145 7.18 7.63 17.14; Si146 7.77 11.76 17.30; H147 8.40 10.69 18.11; H148 8.26 13.09 17.74; H149 6.29 11.70 17.47; H150 8.11 7.60 18.30; H151 6.33 8.85 17.25; H152 6.29 6.44 17.20"}, "notes_on_the_results": {"doubts": ["Another proposed path, which might be lower, came to nothing in DFT. It reacted in another way first."]}, "run_times": ["relaxations with the learned potential PET-MAD and D3(BJ) (144 atoms): 23 s on 8 vCPUs (Intel Xeon).", "r²SCAN+rVV10 relaxation in our DFT code, with the learned potential PET-MAD choosing the steps, 11 runs (144 to 154 atoms): 54 to 724 s each on 16 vCPUs (AMD EPYC, Intel Xeon).", "r²SCAN+rVV10 single point in our DFT code, with a search for lower electronic states, 12 runs (144 to 152 atoms): 71 to 547 s each on 16 vCPUs (AMD EPYC, Intel Xeon).", "search for the step's paths with the learned potential PET-MAD and D3(BJ) (152 atoms): 6,424 s on 16 vCPUs (AMD EPYC).", "r²SCAN+rVV10 relaxation of a molecule in our DFT code, with the learned potential PET-MAD choosing the steps (8 atoms): 16 s on 8 vCPUs (AMD EPYC).", "r²SCAN+rVV10 single point of a molecule in our DFT code, with a search for lower electronic states (8 atoms): 25 s on 8 vCPUs (AMD EPYC).", "r²SCAN+rVV10 search for saddles and their ends in our DFT code, with the learned potential PET-MAD choosing the steps (152 atoms): 2,470 s on 16 vCPUs (AMD EPYC).", "rev-vdW-DF2 single point of a molecule in our DFT code, with a search for lower electronic states (8 atoms): 11 s on 8 vCPUs (AMD EPYC).", "RPBE single point of a molecule in our DFT code, with a search for lower electronic states (8 atoms): 6 s on 8 vCPUs (AMD EPYC).", "HSE06-D3(BJ) single point of a molecule in our DFT code, with a search for lower electronic states (8 atoms): 13 s on 8 vCPUs (AMD EPYC).", "rev-vdW-DF2 single point in our DFT code, with a search for lower electronic states, 2 runs (144 to 152 atoms): 69 to 83 s each on 16 vCPUs (AMD EPYC).", "RPBE single point in our DFT code, with a search for lower electronic states, 2 runs (144 to 152 atoms): 60 to 139 s each on 16 vCPUs (AMD EPYC, Intel Xeon 6975P-C).", "HSE06-D3(BJ) single point in our DFT code, with a search for lower electronic states (144 atoms): 22 s on one H200.", "rev-vdW-DF2 single points on 3 structures in our DFT code, with a search for lower electronic states (152 atoms): 258 s on 16 vCPUs (AMD EPYC).", "RPBE single points on 3 structures in our DFT code, with a search for lower electronic states (152 atoms): 234 s on 16 vCPUs (AMD EPYC).", "HSE06-D3(BJ) single points on 3 structures in our DFT code, with a search for lower electronic states (152 atoms): 61 s on one H200.", "r²SCAN+rVV10 force constants by finite differences in our DFT code, 4 runs (144 to 152 atoms): 486 to 1,341 s each on 16 vCPUs (AMD EPYC).", "r²SCAN+rVV10 force constants by finite differences in our DFT code (8 atoms): 80 s on 8 vCPUs (AMD EPYC).", "search for the lowest product with the learned potential PET-MAD and D3(BJ) (152 atoms): 376 s on 16 vCPUs (AMD EPYC).", "HSE06-D3(BJ) single point in our DFT code, with a search for lower electronic states (152 atoms): 1,238 s on 16 vCPUs (Intel Xeon 6975P-C)."]}